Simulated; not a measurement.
{"material": "amorphous SiO₂/largely crystalline HfO₂ with an oxide layer of 75% V and 25% Zr", "family": "dipole layers between amorphous silica and largely crystalline hafnia", "design": {"dopant": "Zr", "codopant": "V", "share": 75}, "added_cations_1e14_per_cm2": {"V": 5.44, "Zr": 1.81}, "method": "Learned potentials made this structure. NEP89 quenched the two films, and PET-MAD relaxed them, and then, with every mass set to 25 u, melted the middle of the stack at 5000 K, held it at 3200 K for 4.5 ps, cooled it to 1400 K in 9 ps and then to 100 K, and relaxed it. r²SCAN at 500 eV (PAW, Γ point, dipole correction) then relaxed it for up to 12 steps, towards 0.12 eV/Å. Atoms tagged 0 stayed where the potentials put them, and those tagged 2 moved as one body. The undoped stacks' and crystalline oxides' values were calculated beforehand in the DFT code, with the same PAW files. A threshold shift is the vacuum step of a blank, which is the same stack with a layer of HfO₂, less this stack's.", "check_against_measurements": "This method missed its check: for six elements, differences between mean shifts were 0.32 V off, where 0.25 was allowed and predicting no change gives 0.44. That supports a large change's direction, and not its size. The other quantities are unchecked. No measured shift was compared for V. No measured shift was compared for Zr.", "limits": "There is no silicon channel, gate metal or fixed charge, and the layer was put at the interface by hand. The potentials have no explicit long-range electrostatics. PET-MAD's energies favour large dipoles more than r²SCAN's do, so it probably exaggerates differences between layers. The slab's free faces can set its gap. The melt's height is fixed by an assumed volume for each oxide, which the added thickness mostly repeats.", "note": "This is one small glass. Its step scatters from glass to glass by 0.6 to 1.2 V, depending on the layer, so only the mean of many is a prediction. A state's shares are as the DFT code divides it among the atoms, and another division would give other shares.", "zero_of_the_shifts": "The blank only adds HfO₂ to HfO₂, which should shift nothing, yet its vacuum step lies 0.26 ± 0.05 V from that of the stack with no layer, for an unknown cause. So the zero of these shifts is unsure by about that much, and those from the blank were mostly more negative than the measured ones. This layer's mean shift is negative from the blank and positive from the stack with no layer, so the calculation doesn't show which way it moves a threshold.", "threshold_shift_of_all_cells_V": {"mean": -0.141, "standard_error": 0.065, "cells": 125, "mean_from_the_stack_with_no_layer": 0.126}, "r2SCAN": {"vacuum_step_hafnia_less_silica_eV": -1.124, "slab_gap_eV": 1.766, "highest_filled_state_shares": {"O": 0.93, "Si": 0.0, "Hf": 0.07, "V": 0.0, "Zr": 0.0}, "lowest_empty_state_shares": {"O": 0.25, "Si": 0.0, "Hf": 0.03, "V": 0.73, "Zr": 0.0}, "threshold_shift_V": -1.262, "largest_force_left_eV_per_angstrom": 0.115, "dopants": {"V": {"effective_coordination_number": 4.06, "oxygen_bond_angstrom": 1.741, "share_of_its_oxygens_on_Si": 0.2, "share_of_its_oxygens_on_Hf": 0.56}, "Zr": {"effective_coordination_number": 4.74, "oxygen_bond_angstrom": 2.035, "share_of_its_oxygens_on_Si": 0.4, "share_of_its_oxygens_on_Hf": 0.4}}, "Si_O_Si_bridges": 43, "oxygens_on_one_Si": 10, "O_O_bonds": 0}, "structure_from_the_learned_potentials": {"cell_angstrom": [10.5, 10.5, 30.0], "elements": "O Si Si Si O O O Si O O O Si Si O Si O Si Si Si O Si O O Si O O O Si Si O O O O O Si O O Si O O Si O O O O Si O O Si O O O O Si O Si O O O Si Si O O Si O O O O O O O O Hf O O Hf O O O O Hf O O Hf Hf O Hf O O O Hf O Hf O O O O O Hf O Hf O O O Hf O O Hf O O Hf Hf O O Hf O O O O Hf Hf O O O O Hf O Hf O O Hf O O O Hf O O O Hf O Hf O O Hf V Zr O O O O O O O O O V O V Zr O O O O O O V O O O V V", "tags": "111000111110010001101110010110011100010110000011001010110000011100100001212122111212211222111112212121112212111121222211221111222212112222221121111111111111111111111111111", "positions_angstrom": [[0.194, 1.532, 17.201], [3.671, 3.906, 11.554], [6.301, 7.52, 9.274], [1.159, 3.825, 6.09], [6.919, 7.622, 6.106], [6.469, 1.469, 6.327], [10.315, 3.989, 9.961], [9.529, 2.669, 10.456], [8.681, 1.18, 14.1], [7.654, 0.79, 11.516], [3.512, 6.598, 13.984], [8.874, 3.632, 6.415], [10.361, 4.846, 8.591], [2.206, 0.379, 13.103], [3.841, 4.795, 5.894], [1.033, 4.197, 7.677], [7.846, 0.888, 7.005], [7.226, 1.302, 9.987], [4.72, 10.172, 9.969], [4.77, 3.497, 5.495], [6.783, 7.21, 12.109], [10.024, 1.176, 10.029], [7.121, 5.88, 13.014], [8.081, 8.376, 6.99], [1.217, 0.791, 8.327], [6.601, 6.63, 10.588], [1.856, 8.238, 7.508], [1.51, 9.662, 12.292], [0.501, 10.491, 9.511], [8.982, 2.022, 6.709], [10.392, 9.069, 8.959], [5.54, 8.789, 9.941], [4.12, 9.178, 14.657], [5.408, 7.912, 12.666], [2.26, 1.358, 7.224], [3.602, 4.779, 7.493], [3.718, 9.927, 8.717], [8.295, 1.78, 12.683], [2.317, 4.683, 5.302], [7.955, 2.775, 9.98], [3.631, 0.969, 12.576], [7.567, 8.204, 8.549], [1.594, 2.268, 6.075], [10.159, 4.002, 5.464], [4.715, 6.122, 5.572], [6.066, 3.047, 6.378], [2.39, 4.83, 11.855], [5.63, 1.028, 9.842], [0.318, 7.854, 7.983], [0.245, 6.421, 8.757], [1.484, 10.025, 10.714], [8.157, 9.908, 6.448], [3.35, 2.357, 11.837], [4.162, 3.597, 8.435], [9.569, 2.597, 12.072], [4.015, 8.033, 13.513], [7.372, 3.883, 5.854], [3.384, 2.216, 8.036], [7.768, 0.681, 8.59], [3.17, 9.232, 7.341], [5.41, 7.195, 6.582], [4.108, 4.007, 9.992], [8.1, 8.156, 12.132], [9.524, 8.108, 12.956], [5.585, 6.609, 8.097], [2.811, 0.039, 6.448], [4.105, 10.361, 11.463], [9.612, 7.793, 6.862], [8.996, 4.578, 7.738], [4.389, 8.449, 6.65], [5.712, 3.369, 7.95], [6.408, 7.423, 15.998], [4.099, 10.393, 24.27], [1.221, 7.13, 19.126], [5.571, 10.394, 22.885], [2.867, 10.152, 20.567], [2.806, 8.65, 24.642], [8.091, 6.892, 22.691], [9.397, 8.39, 20.648], [4.025, 8.365, 20.294], [0.582, 1.363, 19.182], [8.094, 3.393, 22.692], [9.457, 3.376, 16.34], [4.099, 3.393, 24.273], [6.683, 5.146, 23.176], [4.494, 2.929, 19.477], [2.49, 6.828, 20.522], [5.566, 6.894, 22.883], [10.5, 1.643, 24.693], [10.499, 8.644, 24.695], [5.759, 1.486, 18.49], [5.766, 5.096, 17.393], [8.359, 3.656, 20.566], [7.214, 1.597, 21.064], [1.612, 5.067, 21.081], [2.846, 10.394, 22.684], [5.247, 8.642, 24.698], [1.653, 8.654, 21.151], [9.351, 3.393, 24.273], [8.614, 7.76, 18.381], [1.432, 5.148, 23.171], [1.974, 1.588, 20.855], [9.328, 5.334, 20.935], [9.86, 2.518, 20.178], [1.436, 1.645, 23.169], [0.315, 6.896, 22.88], [0.785, 5.745, 14.786], [6.686, 1.643, 23.178], [4.613, 0.16, 19.696], [6.596, 10.202, 15.251], [8.861, 1.298, 16.069], [8.169, 6.775, 20.29], [5.571, 3.394, 22.886], [6.702, 5.128, 21.064], [1.435, 8.646, 23.168], [0.32, 10.395, 22.879], [10.497, 5.145, 24.695], [5.244, 5.145, 24.699], [0.634, 5.09, 17.404], [2.725, 3.543, 20.354], [9.349, 6.894, 24.272], [8.097, 10.387, 22.692], [6.921, 3.126, 18.956], [3.817, 6.862, 16.919], [1.753, 3.215, 15.743], [8.099, 10.314, 20.594], [2.844, 3.396, 22.688], [9.354, 10.391, 24.272], [8.057, 5.146, 24.646], [8.06, 1.646, 24.647], [10.437, 8.593, 18.91], [2.804, 5.15, 24.642], [6.796, 8.677, 20.902], [9.608, 0.026, 19.333], [6.684, 8.644, 23.176], [2.839, 6.903, 22.686], [0.318, 3.396, 22.88], [2.807, 1.646, 24.641], [4.096, 6.895, 24.271], [5.247, 1.643, 24.698], [5.646, 4.778, 19.404], [0.112, 7.758, 16.771], [8.057, 8.643, 24.649], [7.652, 4.186, 17.067], [5.356, 6.935, 17.269], [8.324, 8.155, 16.321], [1.701, 3.085, 18.62], [6.569, 4.247, 15.094], [2.522, 8.336, 12.611], [4.685, 1.157, 13.802], [6.868, 10.341, 18.965], [5.212, 8.826, 17.824], [0.01, 6.942, 12.405], [5.954, 6.958, 19.148], [7.223, 2.08, 16.838], [5.045, 0.115, 15.242], [8.761, 5.908, 16.244], [5.507, 8.932, 19.455], [1.726, 6.202, 13.101], [10.483, 9.442, 12.766], [9.107, 7.991, 14.495], [4.838, 4.335, 12.636], [7.172, 2.981, 12.842], [8.036, 5.141, 18.827], [1.63, 10.101, 18.993], [0.77, 3.308, 16.961], [4.747, 0.923, 16.749], [8.967, 9.972, 16.708], [3.8, 5.332, 19.95], [10.48, 6.153, 16.249], [6.389, 4.364, 13.463]]}, "structure_after_r2SCAN": {"cell_angstrom": [10.5, 10.5, 30.0], "elements": "O Si Si Si O O O Si O O O Si Si O Si O Si Si Si O Si O O Si O O O Si Si O O O O O Si O O Si O O Si O O O O Si O O Si O O O O Si O Si O O O Si Si O O Si O O O O O O O O Hf O O Hf O O O O Hf O O Hf Hf O Hf O O O Hf O Hf O O O O O Hf O Hf O O O Hf O O Hf O O Hf Hf O O Hf O O O O Hf Hf O O O O Hf O Hf O O Hf O O O Hf O O O Hf O Hf O O Hf V Zr O O O O O O O O O V O V Zr O O O O O O V O O O V V", "tags": "111000111110010001101110010110011100010110000011001010110000011100100001212122111212211222111112212121112212111121222211221111222212112222221121111111111111111111111111111", "positions_angstrom": [[-0.338, 0.79, 16.928], [3.469, 3.713, 11.502], [6.304, 7.502, 9.27], [1.159, 3.825, 6.09], [6.919, 7.622, 6.106], [6.469, 1.469, 6.327], [10.249, 3.993, 9.965], [9.454, 2.671, 10.456], [8.505, 0.857, 13.94], [7.649, 0.635, 11.39], [3.248, 6.344, 13.822], [8.874, 3.632, 6.415], [10.361, 4.846, 8.591], [2.027, 0.169, 13.114], [3.841, 4.795, 5.894], [1.033, 4.197, 7.677], [7.846, 0.888, 7.005], [7.17, 1.276, 9.955], [4.694, 10.125, 9.994], [4.77, 3.497, 5.495], [6.602, 7.015, 12.08], [9.996, 1.215, 9.981], [6.893, 5.653, 12.961], [8.081, 8.376, 6.99], [1.217, 0.791, 8.327], [6.546, 6.52, 10.525], [1.856, 8.238, 7.508], [1.308, 9.482, 12.286], [0.457, 10.509, 9.5], [8.982, 2.022, 6.709], [10.392, 9.069, 8.959], [5.541, 8.758, 9.948], [3.904, 8.893, 14.536], [5.172, 7.652, 12.548], [2.26, 1.358, 7.224], [3.602, 4.779, 7.493], [3.718, 9.927, 8.717], [8.2, 1.609, 12.596], [2.317, 4.683, 5.302], [7.875, 2.761, 9.987], [3.418, 0.808, 12.564], [7.567, 8.204, 8.549], [1.594, 2.268, 6.075], [10.159, 4.002, 5.464], [4.715, 6.122, 5.572], [6.066, 3.047, 6.378], [2.161, 4.61, 11.725], [5.573, 0.999, 9.846], [0.318, 7.854, 7.983], [0.245, 6.421, 8.757], [1.342, 9.994, 10.752], [8.157, 9.908, 6.448], [3.128, 2.163, 11.755], [4.162, 3.597, 8.435], [9.454, 2.529, 12.075], [3.766, 7.778, 13.366], [7.372, 3.883, 5.854], [3.384, 2.216, 8.036], [7.768, 0.681, 8.59], [3.17, 9.232, 7.341], [5.41, 7.195, 6.582], [4.048, 3.925, 10.002], [7.874, 8.011, 12.177], [9.313, 7.864, 12.96], [5.585, 6.609, 8.097], [2.811, 0.039, 6.448], [4.032, 10.247, 11.472], [9.612, 7.793, 6.862], [8.996, 4.578, 7.738], [4.389, 8.449, 6.65], [5.712, 3.369, 7.95], [6.004, 6.862, 15.898], [3.339, 9.555, 24.034], [0.572, 6.187, 18.976], [4.811, 9.556, 22.649], [2.222, 9.348, 20.348], [2.046, 7.812, 24.406], [7.331, 6.054, 22.454], [8.73, 7.622, 20.649], [3.337, 7.573, 20.137], [-0.038, 0.593, 18.893], [7.334, 2.555, 22.456], [8.976, 2.733, 16.162], [3.339, 2.555, 24.036], [5.923, 4.308, 22.94], [3.929, 2.164, 19.412], [1.876, 5.989, 20.329], [4.806, 6.056, 22.646], [9.74, 0.805, 24.457], [9.739, 7.806, 24.459], [5.336, 0.771, 18.663], [5.294, 4.413, 17.201], [7.796, 2.976, 20.371], [6.395, 0.653, 20.65], [0.973, 4.225, 20.867], [2.085, 9.556, 22.448], [4.487, 7.804, 24.462], [0.878, 7.862, 20.854], [8.591, 2.555, 24.037], [8.126, 7.091, 18.331], [0.672, 4.31, 22.935], [1.273, 0.78, 20.621], [8.716, 4.596, 20.868], [9.206, 1.875, 19.69], [0.676, 0.807, 22.933], [-0.445, 6.059, 22.644], [0.52, 5.334, 14.634], [5.926, 0.805, 22.942], [4.012, -0.629, 19.594], [6.357, 10.034, 15.046], [8.293, 0.636, 15.901], [7.539, 6.03, 20.162], [4.811, 2.556, 22.649], [6.043, 4.4, 20.834], [0.675, 7.808, 22.932], [-0.44, 9.557, 22.643], [9.737, 4.307, 24.459], [4.484, 4.307, 24.462], [0.246, 4.379, 17.146], [2.081, 2.723, 20.138], [8.589, 6.056, 24.036], [7.337, 9.549, 22.456], [6.336, 2.536, 18.884], [3.351, 6.016, 16.473], [1.218, 2.487, 15.475], [7.448, 9.357, 20.382], [2.083, 2.558, 22.452], [8.594, 9.553, 24.035], [7.297, 4.308, 24.41], [7.3, 0.808, 24.411], [9.987, 7.808, 18.996], [2.043, 4.312, 24.406], [6.097, 7.789, 20.729], [9.057, -0.748, 19.32], [5.924, 7.806, 22.939], [2.079, 6.065, 22.45], [-0.442, 2.558, 22.644], [2.047, 0.809, 24.405], [3.336, 6.058, 24.034], [4.487, 0.805, 24.462], [4.984, 4.069, 19.184], [-0.306, 7.154, 16.768], [7.297, 7.805, 24.412], [7.217, 3.55, 16.953], [4.829, 6.226, 16.996], [7.956, 7.5, 16.285], [1.17, 2.288, 18.372], [6.283, 3.854, 14.966], [2.311, 8.143, 12.491], [4.382, 1.024, 13.857], [6.223, 9.355, 18.724], [4.348, 8.031, 17.62], [-0.242, 6.715, 12.313], [5.3, 6.246, 18.899], [6.795, 1.506, 16.842], [4.763, -0.173, 15.158], [8.448, 5.294, 16.067], [4.824, 8.137, 19.2], [1.458, 5.935, 13.006], [10.301, 9.19, 12.787], [8.895, 7.587, 14.474], [4.61, 4.103, 12.618], [7.002, 2.753, 12.707], [7.591, 4.491, 18.672], [1.051, 9.314, 18.74], [0.255, 2.584, 16.709], [4.408, 0.3, 16.755], [8.371, 9.35, 16.66], [3.108, 4.537, 19.638], [10.155, 5.584, 16.116], [6.186, 4.103, 13.355]]}, "run_times": ["melt and quench of 2 cells with the learned potential PET-MAD, 64 runs (171 atoms): 2,370 to 6,006 s each on 4 vCPUs (AMD EPYC, Intel Xeon).", "r²SCAN relaxation, 128 runs (171 atoms): 114 to 1,258 s each on 16 vCPUs (AMD EPYC, Intel Xeon).", "HSE06 single point, 3 runs (171 atoms): 1,173 to 1,382 s each on 16 vCPUs (Intel Xeon)."]}